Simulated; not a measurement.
{"property": "adsorption energy", "adsorbate": "Zr(NEtMe)4", "adsorbate_name": "tetrakis(ethylmethylamido)zirconium", "adsorbate_formula": "C12H32N4Zr", "surface": "bare Ru(0001)", "series": ["Adsorption of compounds of Zr on bare Ru(0001), changing the ligands", "Adsorption of Zr(NEtMe)4 on the close-packed faces of bare metals, changing the metal", "Adsorption of Zr(NEtMe)4 on the metals, nitrides and oxides that meet in selective deposition, changing the surface", "Adsorption of Zr(NEtMe)4 on Ru(0001), changing how the surface is ended"], "definition": "The energy of the slab with one adsorbate, less those of the relaxed clean slab and the free adsorbate, so that a negative one means binding. It has no zero-point, thermal or spin–orbit term.", "method": "Plane-wave PAW DFT, with a dipole correction and Gaussian smearing of 0.2 eV, extrapolated to none. r²SCAN+rVV10 relaxed the slabs at a cutoff of 570 eV with a shifted 2×2 mesh, and their energies are single points with a shifted 3×3 mesh. rev-vdW-DF2 and vdW-DF2 each relaxed the lowest structure and its references again, with no search of its own (so a looser form may be lower in it) and with the slab scaled to its own lattice, at 510 eV (570 for vdW-DF2). The free adsorbate is in a box, at Γ with 0.01 eV of smearing, relaxed from a conformer that the learned potential OrbMol chose. The DFT code's cutoffs are the middle of a smooth edge, and its single points have its search for lower electronic states. The slab's runs have no spin.", "slab": "The slab was cut from the bulk crystal, with 4 atomic layers. The lowest 2 are held at the bulk's places. Its pattern was then repeated in a wider cell. Its cell has 100 Ru, and one adsorbate on one side, which is 0.63 per nm².", "search": "The learned potential PET-MAD with D3 and another learned potential proposed poses from 240 starts and 48 further moves. DFT took a few steps in 10 trials, and went on to relax 2. The search was for the whole molecule, and didn't look for its reactions, whose products may lie much lower. Starts were put in contact, so a barrier may lie between the gas and a structure here.", "known_errors": "Against 16 measured energies of NH₃ and small organic molecules on Cu, Ag, Au and Pt, r²SCAN+rVV10 failed our check. It missed them by 0.22 eV on average (31% of their mean), always binding too strongly, and changes between like cases by 0.22 eV (42%). The other methods' errors in the energies were 11% in rev-vdW-DF2, 34% in vdW-DF2 and 55% in RPBE (4 cases). None of those adsorbates had Zr. Against the RPA on its own structures, on Cu, Ru, Mo and TiN, r²SCAN+rVV10 bound molecules more strongly by 0.42 eV on average (44%, in 38 cases), and atoms and radicals by 0.45 eV (12%, in 17). rev-vdW-DF2 did so by 21% and 13%. In 70 random cases, two searches that were at least as thorough as this one differed by over 0.05 eV in five (by up to 1.2 eV, or about 50%), and in a sixth only one of them found a minimum with the molecule whole. So a lower structure is missed in a few per cent or more. In 25 cases, 1.3 to 2 times the area moved the energy by 0.02 eV on average (1%), and 0.19 at most. On ten metallic faces two more held layers moved CO's and O's energies by 0.06 eV on average (2%), and by 0.13 at most.", "adsorption_energy_eV": {"r²SCAN+rVV10": -4.16, "rev-vdW-DF2": -3.47, "vdW-DF2": -1.76}, "agreement": "The 3 functionals agree on the sign. They span 2.40 eV, or 58% of r²SCAN+rVV10's value.", "log10_of_the_desorption_rate_per_s": {"about": "Only an estimate, which takes the binding energy for the barrier. Its prefactor of 1e16 per second is assumed, and could be off by two or three powers of ten. Each 0.1 eV of error in the energy is about another, and r²SCAN+rVV10 mostly binds too strongly, so the true rate is probably higher, and may lie outside the range. A reaction may come first.", "150 °C": {"r²SCAN+rVV10": -34, "range_over_the_functionals": [-34, -5]}, "300 °C": {"r²SCAN+rVV10": -21, "range_over_the_functionals": [-21, 1]}}, "in_r²SCAN+rVV10": {"geometry": {"about": "A bond here is a distance within 0.4 Å of the sum of two covalent radii, or 0.3 Å with H.", "binding": "Its Zr is bonded to 2 Ru of the surface; 3 of its N are each bonded to 1 Ru of the surface; 1 of its H is bonded to 1 Ru of the surface.", "bonds_to_the_surface": {"adsorbate Zr (which had bonds to 4 N) to surface Ru": {"ang": [2.83, 2.91], "bond_index_ICOBI": [0.4, 0.28]}, "adsorbate N (which had bonds to 2 C and 1 Zr) to surface Ru": {"ang": [2.21, 2.22, 2.24], "bond_index_ICOBI": [0.36, 0.37, 0.35]}, "adsorbate H (which had bonds to 1 C) to surface Ru": {"ang": [2.06], "bond_index_ICOBI": [0.06]}}, "height_of_its_lowest_N_over_the_outermost_Ru_ang": 2.28, "its_most_changed_bonds_free_and_adsorbed_ang": {"Zr–N": [[2.063, 2.196], [2.072, 2.196], [2.076, 2.186], [2.054, 2.109]], "C–H": [[1.104, 1.134], [1.104, 1.127], [1.103, 1.122], [1.102, 1.12]], "C–N": [[1.45, 1.474], [1.449, 1.472], [1.45, 1.467], [1.449, 1.463]]}, "largest_move_in_the_slab_but_for_H_ang": {"Ru": 0.22}, "shortest_distance_to_its_periodic_images_ang": 4.68}, "parts_of_the_energy_eV": {"straining_the_slab": 0.58, "straining_the_adsorbate": 1.52, "between_its_periodic_images_without_the_slab": -0.01, "joining_the_two_in_those_shapes": -6.25}, "rVV10's_term_within_the_whole_eV": -1.75, "bader_charges_e": {"net_on_the_adsorbate's_atoms": 0.06, "at_its_closest_bonds_before_and_after": {"adsorbate Zr (which had bonds to 4 N)": [2.37, 2.2], "adsorbate N (which had bonds to 2 C and 1 Zr)": [-1.26, -1.18], "adsorbate H (which had bonds to 1 C)": [-0.03, -0.04], "surface Ru": [-0.06, -0.05]}}, "dipole_of_the_free_adsorbate_debye": 0.41, "work_function_clean_and_covered_eV": [5.15, 3.45], "d_band_centre_of_the_clean_site_from_the_fermi_level_eV": {"Ru": -1.58}, "other_relaxed_structures": [{"binding": "Its Zr is bonded to 1 Ru of the surface; 3 of its N are each bonded to 1 Ru of the surface; 1 of its H is bonded to 1 Ru of the surface; 1 of its C is bonded to 1 Ru of the surface.", "closest_bonds": ["adsorbate Zr (which had bonds to 4 N) to surface Ru, 2.64 Å", "adsorbate N (which had bonds to 2 C and 1 Zr) to surface Ru, 2.19 Å"], "energy_from_the_same_zero_eV": -3.46}], "structure": {"about": "In Å, from the slab's nearest atom, with z along the outward normal.", "cell_ang": [[13.485, 0.0, 0.0], [-6.743, 11.678, 0.0], [0.0, 0.0, 30.0]], "adsorbate": ["Zr -4.02 0.85 2.53", "C -0.44 0.03 4.09", "C -0.88 0.17 2.64", "N -2.20 -0.36 2.29", "C -2.24 -1.76 2.70", "H -1.23 0.39 4.76", "H -0.18 -0.99 4.35", "H 0.45 0.65 4.24", "H -0.10 -0.38 2.03", "H -0.84 1.22 2.34", "H -3.18 -2.24 2.43", "H -1.43 -2.35 2.21", "H -2.08 -1.89 3.78", "C -2.92 2.09 6.65", "C -4.05 2.08 5.62", "N -3.98 1.02 4.63", "C -4.07 -0.29 5.25", "H -1.94 2.16 6.16", "H -2.92 1.19 7.27", "H -3.03 2.95 7.31", "H -5.01 2.02 6.17", "H -4.05 3.03 5.10", "H -3.19 -0.54 5.87", "H -4.14 -1.08 4.50", "H -4.96 -0.39 5.89", "C -1.72 3.43 3.18", "C -3.07 3.98 2.81", "N -4.10 3.03 2.36", "C -5.38 3.62 2.71", "H -1.16 3.10 2.30", "H -1.81 2.61 3.90", "H -1.12 4.22 3.63", "H -3.48 4.52 3.68", "H -2.95 4.82 2.06", "H -6.23 2.99 2.42", "H -5.53 4.61 2.20", "H -5.45 3.84 3.78", "C -7.48 0.54 4.19", "C -7.18 0.43 2.69", "N -5.92 -0.23 2.31", "C -6.02 -1.63 2.73", "H -8.38 1.14 4.32", "H -6.65 1.04 4.70", "H -7.65 -0.42 4.66", "H -7.20 1.44 2.26", "H -8.03 -0.12 2.21", "H -6.87 -2.14 2.21", "H -6.23 -1.73 3.80", "H -5.12 -2.19 2.50"], "nearest_atoms_of_the_slab": ["Ru 0.00 0.00 0.00", "Ru -2.71 4.71 -0.01", "Ru -5.46 4.70 -0.01", "Ru -2.64 -0.07 0.14", "Ru -5.51 -0.04 0.14", "Ru -1.37 -2.38 -0.01", "Ru -8.17 0.00 -0.01", "Ru -6.79 -2.37 0.00", "Ru -4.07 2.45 0.20", "Ru -1.36 2.36 -0.01", "Ru -6.81 2.35 -0.02", "Ru -4.08 -2.38 -0.02", "Ru -0.02 4.68 -0.01", "Ru 1.33 -2.35 0.00", "Ru -4.09 7.03 0.00", "Ru -9.49 2.35 0.00", "Ru 1.33 2.35 0.00", "Ru -1.38 7.01 0.01", "Ru -8.15 4.67 -0.01", "Ru -9.49 -2.35 0.00", "Ru 2.67 0.00 0.01", "Ru -6.78 7.00 0.01", "Ru -2.74 -4.69 -0.01", "Ru -5.42 -4.68 0.00"]}}, "as_the_other_functionals_relaxed_it": {"rev-vdW-DF2": {"lattice_longer_by_percent": 0.5, "bond_from_its_Zr_to_Ru_ang": 2.85}, "vdW-DF2": {"lattice_longer_by_percent": 3.6, "binding": "Its Zr is bonded to 1 Ru of the surface; 3 of its N are each bonded to 1 Ru of the surface.", "bond_from_its_Zr_to_Ru_ang": 3.01}}, "orbital_levels_from_the_vacuum_eV": {"about": "An empty level within 1.2 eV of the vacuum is left out.", "r²SCAN+rVV10": {"free_adsorbate": {"highest_filled": -4.65}}}, "runs_below": "They are those on the slab with its adsorbate, and any that ran out of memory. The references' had like inputs, and are left out with their warnings. The first steps were stopped after six on purpose, which the DFT code can call a failure.", "run_times": ["relaxations with a learned potential, and not DFT (149 atoms): 61 s on one shared H100.", "search for poses with the learned potential PET-MAD-S 1.6.0 and D3 (149 atoms): 2,234 s on 16 vCPUs (Intel Xeon).", "run in the DFT code that needed more memory, 7 runs: 77 to 298 s each on 8 vCPUs (AMD EPYC).", "r²SCAN+rVV10 first steps from several poses in the DFT code, 3 runs (149 atoms): 707 to 2,444 s each on 16 vCPUs (AMD EPYC, Intel Xeon).", "r²SCAN+rVV10 relaxation, 2 runs (149 atoms): 598 to 1,454 s each on 16 vCPUs (AMD EPYC).", "run in the DFT code that needed more memory: 715 s on 16 vCPUs (AMD EPYC).", "r²SCAN+rVV10 single point (149 atoms): 789 s on 32 vCPUs (AMD EPYC).", "r²SCAN+rVV10 single point (149 atoms): 985 s on 16 vCPUs (AMD EPYC).", "rev-vdW-DF2 relaxation (149 atoms): 1,094 s on 8 vCPUs (AMD EPYC).", "rev-vdW-DF2 single point (149 atoms): 156 s on 16 vCPUs (AMD EPYC).", "vdW-DF2 relaxation (149 atoms): 609 s on 16 vCPUs (AMD EPYC).", "vdW-DF2 single point (149 atoms): 100 s on 32 vCPUs (AMD EPYC)."]}